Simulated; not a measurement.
{"material": "amorphous C₅₅B₃₅Si₁₀ at 2.907 g/cm³", "nominal_atomic_percent": {"B": 35.0, "C": 55.0, "Si": 10.0}, "how_its_cells_were_made": "Learned potentials (NEPs) cooled 6 melts of about 100 atoms (starting temperature 3800 to 4400 K) at 8.9 to 37 K/ps, at the stated density. Of several coolings of each, the amorphous one of lowest energy was annealed by the learned potential PET-MAD. The amorphous ones were 2 from NEP89 and 4 from the NEP fitted to PBEsol. VASP, in r²SCAN+rVV10 without spin, then relaxed each glass's atoms at 0 K. Springs hindered gas molecules from forming while it was hot. The density is an input. So fast a quench leaves far more dangling bonds than a real film has, and the composition may really crystallise or unmix.", "cells": 6, "density": {"method": "It's an input.", "g_per_cm3": 2.91}, "pressure": {"method": "The static pressure at that density, in r²SCAN+rVV10 by our DFT code.", "known_error": "It was within 1.5 GPa of VASP's in 19 films. It depends on the quench, and isn't a prediction of a deposited film's stress.", "gpa": 9.7}, "thermal_conductivity": {"method": "Calculated by the harmonic theory of Allen and Feldman, in r²SCAN+rVV10 without spin, by our plane-wave PAW DFT code. That relaxed each cell's atoms again at its volume, to 0.003 eV/Å, and found its force constants by perturbation theory, at 500 eV and the k-point (¼, ¼, ¼). They were interpolated to 4×4×4 wavevectors, with the long-ranged forces of the Born charges. Those forces are left out in cells 2, 3, 5 and 6, and the levels there are smeared by 0.05 eV. A mode's diffusivity sums its couplings to the others by the heat flux, and we gave that sum's delta function a Gaussian's standard deviation of 2.3 to 2.4 meV, which is four spacings of the lower half of the modes. The modes have Bose–Einstein statistics, and the structure is frozen at every temperature. Anharmonicity, the long free paths of sound waves, any electrons' heat and a film's interfaces are left out.", "known_error": "It failed its check, and can read far too low. For 17 films of silicon nitride, silicon and carbon at room temperature, it gave a median 0.7 of the measured value, and 0.4 to 1.0 for eight in ten. It told them apart no better than one constant does. Hydrogenated silicon came out at a third of the measured value, and a bulk diamond-like carbon at under a tenth. Three carbon films read 0.8 to 1.5 at room temperature, and 0.4 to 0.9 at 100 K.", "numerical_tests": "In tests on ten networks' cells, more k-points moved the value at 300 K by 1% or less, and the Born charges' forces by up to 3%. Twice the atoms raised silicon's by 11%. VASP's force constants, with our own sum, agreed within about 1% in one cell.", "cautions": ["Some of these results are doubtful; see the notes after them."], "at_300_k_w_per_m_k": 1.67, "its_standard_error_over_the_cells": 0.03, "by_cell_at_300_k_w_per_m_k": {"1": 1.73, "2": 1.61, "3": 1.57, "4": 1.71, "5": 1.71, "6": 1.69}, "thermal_diffusivity_at_300_k_mm2_per_s": 0.689, "by_temperature_w_per_m_k": {"100 K": 0.451, "150 K": 0.82, "200 K": 1.16, "250 K": 1.44, "300 K": 1.67, "400 K": 1.99, "500 K": 2.19, "600 K": 2.31}, "notes_on_the_results": {"cautions": ["In cells 4 and 5, halving or doubling the Gaussian changes the value at 300 K by 10 to 11%.", "In every cell, halving or doubling the Gaussian changes the value at 100 K by 24 to 31%.", "Cell 3: Its response to a field was very uneven, or off by over 10% by the program's estimate, so it was run again without the field."]}}, "minimum_thermal_conductivity": {"method": "Cahill and Pohl's formula, for comparison, with the speeds of sound from Voigt's averages of VASP's r²SCAN+rVV10 elastic constants. For those a learned potential proposed how the ions follow a strain.", "known_error": "For 17 films, the value at 300 K was a median 0.75 of the measured one, and 0.55 to 1.5 for eight in ten. It told them apart no better than one constant does.", "longitudinal_and_transverse_speeds_km_per_s": [12.7, 7.47], "at_300_k_w_per_m_k": 1.9, "at_high_temperature_w_per_m_k": 4.0}, "thermodynamics": {"method": "Our harmonic sums over the same r²SCAN+rVV10 modes of our DFT code, at constant volume.", "known_error": "They weren't checked against measurements. They leave out anharmonicity, expansion, the glass transition and the configurational entropy.", "heat_capacity_j_per_g_k": {"100 K": 0.125, "150 K": 0.291, "200 K": 0.479, "250 K": 0.664, "300 K": 0.834, "400 K": 1.11, "500 K": 1.31, "600 K": 1.44}, "vibrational_entropy_at_300_k_j_per_k_and_mole_of_atoms": 6.6, "zero_point_energy_mev_per_atom": 136.0}, "vibrations": {"method": "Our sums over the same harmonic r²SCAN+rVV10 modes and Allen–Feldman diffusivities of our DFT code, with the cells pooled. A participation ratio is 1 where all atoms share a mode's energy equally.", "known_error": "They weren't checked against measurements. In four cells of various glasses, VASP's wavenumbers agreed within about 5 cm⁻¹ (root mean square). So small a cell describes the lowest band poorly, and overstates a localised mode's participation ratio.", "columns": ["per cent of the modes", "their mean diffusivity in mm²/s", "per cent of the conductivity at 300 K", "their mean participation ratio at Γ", "per cent of the infrared intensity at Γ, by the Born charges of cells 1 and 4"], "by_wavenumber_per_cm": {"0 to 100": [0.2, 6.192, 4.4, null, 0.0], "100 to 200": [2.4, 1.784, 13.7, 0.2, 0.6], "200 to 300": [6.2, 0.954, 17.2, 0.36, 2.0], "300 to 400": [8.9, 0.757, 17.6, 0.39, 3.0], "400 to 500": [10.1, 0.688, 15.7, 0.46, 5.1], "500 to 600": [10.6, 0.627, 12.6, 0.47, 6.0], "600 to 700": [10.2, 0.537, 8.5, 0.47, 6.2], "700 to 800": [9.5, 0.412, 4.9, 0.43, 6.6], "800 to 900": [9.2, 0.319, 2.9, 0.37, 10.5], "900 to 1000": [8.8, 0.224, 1.5, 0.32, 13.1], "1000 to 1100": [8.6, 0.162, 0.8, 0.29, 13.1], "1100 to 1200": [7.6, 0.094, 0.3, 0.21, 19.9], "1200 to 1300": [5.1, 0.05, 0.1, 0.12, 8.7], "1300 to 1400": [1.9, 0.017, 0.0, 0.05, 3.5], "1400 to 1500": [0.5, 0.006, 0.0, 0.04, 0.6], "1500 to 1600": [0.2, 0.006, 0.0, 0.04, 0.9], "1600 to 1700": [0.1, 0.0, 0.0, 0.02, 0.1]}}, "run_times": ["r²SCAN+rVV10 relaxation, perturbation theory with a field and Allen–Feldman sums in our DFT code, 3 runs (98 to 102 atoms): 357 to 359 s each on 16 vCPUs (AMD EPYC).", "r²SCAN+rVV10 relaxation, perturbation theory and Allen–Feldman sums in our DFT code, 4 runs (98 to 102 atoms): 265 to 303 s each on 16 vCPUs (AMD EPYC)."]}